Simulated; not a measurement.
{"formula": "Tl6RuO6", "space_group": "R-3", "property": "Mössbauer parameters", "of": {"nucleus": "99Ru"}, "method": {"name": "r²SCAN", "program": "dft", "known_error": "In our tests its isomer shifts missed 11 measured ones by 0.06 mm/s on average, of a range of 1.9."}, "notes": ["The parameters are for atoms at rest. Velocities are for the γ ray of 89.4 keV. The coupling is eQVzz, for the excited level's tabulated quadrupole moment Q of +231 mb (Stone, IAEA, INDC(NDS)-0833, 2021).", "The hyperfine field rests on the calculated magnetic order, leaves out its orbital and dipolar parts, which can be as large, and isn't given as a value. In our tests on two oxides, with parallel spins, it was 0.9 and 2.9 times the measured one.", "The isomer shift is against Ru metal, from the density at the nucleus by a straight line that is fitted to the measured shifts of 11 sites. Four of those are complex ions, which we calculated in salts of our own choice. We haven't compared this nucleus's calculated couplings with measured ones.", "Spin–orbit coupling is left out, which can move the gradients at and beside Tl. In our tests it moved some heavy elements' by next to nothing, and Bi's in Bi₂Se₃ by over half.", "The gradients are those of the magnetic state, whose order, uneven filling of the orbitals or slight distortion can give a site a gradient or an asymmetry that the structure's symmetry forbids.", "The gradient at Ru depends on how its open d shell is filled, which spin–orbit coupling, left out here, can change. In our tests on four salts of Fe with nearly degenerate d orbitals, the splittings were mostly 1.6 to 3 times too large.", "The remaining notes are on the crystal's structure and ground state.", "Without a U, r²SCAN can turn an insulating oxide or halide with moments into a metal.", "The magnetic orders were compared without spin–orbit coupling, which is strong on Ru, and can change which is lowest.", "r²SCAN can give a metal moments that are too large, or that the real one lacks, and can choose the wrong order."], "caution": "The crystal's structure or ground state is in some doubt; see the notes after the results.", "structure": {"cell": {"a": 9.461, "c": 9.144}, "sites": [["Tl", "18f", 0.1836, 0.2375, 0.6713], ["Ru", "3a", 0, 0, 0], ["O", "18f", -0.0123, 0.1625, 0.8783]], "relaxed_in": "r²SCAN", "starting_structure": "a calculated one from the Open Quantum Materials Database"}, "values": {"sites": {"Ru": {"isomer_shift_mm_per_s": 0.13, "quadrupole_coupling_mm_per_s": 0.08, "Vzz_1e21_V_per_m2": 1.09, "asymmetry": 0, "Vzz_axis": "along c", "contact_hyperfine_field_T": null}}}, "ground_state": {"method": "r²SCAN", "program": "dft", "energy_above_hull_meV_per_atom": 0, "magnetic_order": "ferromagnetic"}, "notes_on_the_results": {"notes": ["At Ru the calculation gives a contact hyperfine field of −35.6 T, counted as positive along the crystal's net spin moment.", "By Löwdin's projections, Ru's d orbitals hold 5.98 electrons, and dxy + dx²−y² − (dxz + dyz)/2 − dz² is −0.01, with z along the axis of Vzz. These counts move charge from anions to cations, so they compare only between sites with like neighbours, and to about 0.03 electron. A positive imbalance makes Vzz more positive, but uneven p orbitals, which aren't counted, often outweigh it.", "The remaining notes are on the crystal's structure and ground state.", "The crystal's relaxation moved far from the starting structure.", "The Ru ions lie on a symmetry axis and, by a rough count from the net moment, may have their d level partly filled. Uniform strains that split it led to no clearly lower state, but no run started from a Jahn–Teller distortion that alternates from ion to ion. So r²SCAN could have missed a gap that needs such a distortion, or an order of the orbitals or charges."]}, "run_times": {"this_property": ["r²SCAN single point with electric field gradients, 2 runs (13 atoms, spin-polarised): 43 s (432 k-points) and 75 s (10×10×10 k-mesh) on 16 vCPUs (Intel Xeon).", "r²SCAN single point (13 atoms, 432 k-points, spin-polarised): 50 s on 16 vCPUs (Intel Xeon).", "Together these used 45 vCPU-minutes."]}}